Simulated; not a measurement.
{"formula": "Mg3ZrAg4", "space_group": "P4/mmm", "property": "Bader charges", "method": {"name": "r²SCAN, with Bader's analysis of the density", "program": "our DFT code", "known_error": "In our tests on over 100 crystals, our DFT code's and VASP's mean charges of an element differed by 0.01 e in the median, and by about 0.3 e at most, in perchlorates, where our DFT code's match a calculation with all the electrons."}, "notes": ["Sites are numbered by element in the order of the structure's list, and are given only where an element's atoms differ by 0.05 e or more.", "A Bader charge is not an oxidation state: in a salt it's usually smaller, and in an alloy it also counts how the atoms share the space.", "Our own script averages the atoms' charges, and gives any maximum of the density on a bond between two like atoms of a non-metal or metalloid to those atoms.", "Electrons between the atoms, as in an electride, count as an atom's unless the density has a maximum there.", "The remaining notes are on the crystal's structure and ground state.", "r²SCAN can give a metal moments that are too large, or that the real one lacks, and can choose the wrong order."], "caution": "The crystal's structure or ground state is in some doubt; see the notes after the results.", "structure": {"cell": {"a": 3.241, "c": 14.111}, "sites": [["Mg", "1a", 0, 0, 0], ["Mg", "2g", 0, 0, 0.2425], ["Zr", "1b", 0, 0, 0.5], ["Ag", "2h", 0.5, 0.5, 0.1199], ["Ag", "2h", 0.5, 0.5, 0.3619]], "relaxed_in": "r²SCAN", "starting_structure": "a calculated one from the Alexandria database"}, "values": {"mean_charges_e": {"Mg": 1.55, "Zr": 1.29, "Ag": -1.48}, "charges_of_unlike_sites_e": {"Ag1": -1.55, "Ag2": -1.42}, "mean_basin_volumes_Å3": {"Mg": 6.3, "Zr": 16.8, "Ag": 28.2}}, "ground_state": {"method": "r²SCAN", "program": "our DFT code", "energy_above_hull_meV_per_atom": 29, "magnetic_order": "ferromagnetic", "kind_of_order_is_decided_in_this_method": false}, "notes_on_the_results": {"notes": ["The remaining notes are on the crystal's structure and ground state.", "The magnetic order is undecided, since the lowest states are too close to rank with confidence."]}, "run_times": {"this_property": ["Our DFT code, r²SCAN single point with Bader charges (8 atoms, 576 k-points, spin-polarised): 70 s on 4 vCPUs (AMD EPYC)."]}}